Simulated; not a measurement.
{"formula": "ScAl3C3", "space_group": "P6_3/mmc", "property": "spontaneous polarisation and its reversal", "method": {"name": "the symmetry of the structure as r²SCAN relaxed it, within 0.03 Å", "program": "dft", "known_error": "A shallow polar well can be lost in this method, as that of SbSI, a real ferroelectric, was in our tests."}, "notes": ["The remaining notes are on the crystal's structure and ground state.", "In an intermetallic compound, boride, carbide or silicide of a transition metal, the gap in r²SCAN can be too wide as well as too narrow."], "values": {"spontaneous_polarisation_μC_per_cm2": 0}, "structure": {"cell": {"a": 3.346, "c": 16.722}, "sites": [["Sc", "2a", 0, 0, 0], ["Al", "2c", "1/3", "2/3", 0.25], ["Al", "4f", "1/3", "2/3", 0.6295], ["C", "2d", "1/3", "2/3", 0.75], ["C", "4f", "1/3", "2/3", 0.0869]], "relaxed_in": "r²SCAN", "starting_structure": "a calculated one from the Materials Project"}, "ground_state": {"method": "r²SCAN", "program": "dft", "energy_above_hull_meV_per_atom": 0, "magnetic_order": "none"}, "notes_on_the_results": {"notes": ["The polar starting structure relaxes into one that isn't polar, and so has nothing to reverse.", "The remaining notes are on the crystal's structure and ground state.", "The crystal's relaxation began in space group P6_3mc with 14 atoms in the primitive cell, and ended within 0.03 Å of the higher symmetry of space group P6_3/mmc."]}}